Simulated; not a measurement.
{"formula": "Na2CeMgS4", "space_group": "P2/m", "property": "relaxed structure and formation energy", "method": {"name": "r²SCAN", "program": "dft", "known_error": "On compounds other than oxides and halides in our tests, it missed measured formation enthalpies by 0.06 eV per atom and volumes by 1.6% on average. Its competing phases and elements may have used any of our builds. Put on one zero, their energies agreed within 0.13 meV per atom in nine of ten, but about one magnetic run in fifty ended in another state."}, "notes": ["A learned potential took the relaxation's first steps, and DFT finished it. No distortion of lower symmetry was looked for, except any that an order of spins or orbitals brings, so the crystal may be unstable against one.", "The hull is built from a list of measured and predicted phases of these elements, in the same method. Most of those were relaxed by a learned potential and then loosely by DFT, which in a few left the potential's cell as it was.", "A label such as Na1 counts that element's sites, in the structure's order.", "The formation energy is relative to bcc Na, fcc Ce, hcp Mg and orthorhombic S₈.", "Our list of phases has no other structure of this formula, so none was compared.", "r²SCAN leaves the 4f electron of trivalent Ce at the Fermi level, which can make an insulator a metal. A partly filled 4f shell has several states in r²SCAN, and a calculation can end in one that is up to 0.1 eV per atom above the lowest.", "The gap in r²SCAN is typically 20 to 30% too narrow, by our tests."], "caution": "Some of these results are doubtful; see the notes after them.", "values": {"formation_energy_eV_per_atom": -1.742, "energy_above_hull_meV_per_atom": 25, "cohesive_energy_eV_per_atom": 4.2, "band_gap_eV": 1.36, "gap_is_direct": true, "least_direct_gap_eV": 1.36, "density_g_per_cm3": 3.22, "volume_Å3_per_atom": 21.84, "magnetic_order": "none", "dimensions_of_bonding": 3, "is_polar": false, "nearest_neighbours_Å": {"Mg–S": 2.66, "Ce–S": 2.68, "Na–S": 2.87}, "neighbours": {"Na1": "6 S (2 at 2.88 and 4 at 2.94 Å) [NaS₆ octahedron, angles 85 to 95°]", "Na2": "6 S (2 at 2.87 and 4 at 2.88 Å) [NaS₆ octahedron, angles 83 to 97°]", "Ce": "6 S (2 at 2.68 and 4 at 2.74 Å) [CeS₆ octahedron]", "Mg": "6 S (2 at 2.66 and 4 at 2.68 Å) [MgS₆ octahedron, angles 84 to 96°]", "S1": "1 Mg at 2.66 Å, 2 Ce at 2.74 Å and 3 Na at 2.88 Å", "S2": "1 Ce at 2.68 Å, 2 Mg at 2.68 Å and 3 Na (1 at 2.87 and 2 at 2.94 Å)"}, "shortest_distances_of_other_pairs_Å": {"Na–Na": 3.88, "Ce–Mg": 3.88, "Na–Ce": 3.97, "Na–Mg": 3.97, "Ce–Ce": 3.98, "Mg–Mg": 3.98}, "lowest_mixture_of_other_formulas": [{"formula": "Na2CeS3", "space_group": "C2/m", "share_of_atoms": 0.75, "formation_energy_eV_per_atom": -1.796, "structure_is_by_analogy": true}, {"formula": "MgS", "space_group": "Fm-3m", "share_of_atoms": 0.25, "formation_energy_eV_per_atom": -1.677, "structure_is_from": "the Materials Project"}], "energy_above_that_mixture_meV_per_atom": 25}, "structure": {"cell": {"a": 6.656, "b": 3.979, "c": 6.967, "beta": 108.8}, "sites": [["Na", "1a", 0, 0, 0], ["Na", "1e", 0.5, 0.5, 0], ["Ce", "1f", 0, 0.5, 0.5], ["Mg", "1g", 0.5, 0, 0.5], ["S", "2m", 0.2481, 0, 0.7288], ["S", "2n", 0.2648, 0.5, 0.2809]], "relaxed_in": "r²SCAN", "before_relaxation": {"source": "a calculated one from the Alexandria database", "space_group": "P2/m", "cell": {"a": 6.67, "b": 4.001, "c": 7.013, "beta": 108.93}, "sites": [["Na", "1a", 0, 0, 0], ["Na", "1e", 0.5, 0.5, 0], ["Ce", "1f", 0, 0.5, 0.5], ["Mg", "1g", 0.5, 0, 0.5], ["S", "2m", 0.2464, 0, 0.7274], ["S", "2n", 0.2659, 0.5, 0.2824]]}}, "notes_on_the_results": {"notes": ["Through its 6 S, Na1 shares edges with 6 Na, 4 Ce and 2 Mg, and corners with 6 Mg. Through its 6 S, Na2 shares edges with 6 Na, 2 Ce and 4 Mg, and corners with 6 Ce. Through its 6 S, Ce shares edges with 6 Na, 2 Ce and 4 Mg, and corners with 6 Na. Through its 6 S, Mg shares edges with 6 Na, 4 Ce and 2 Mg, and corners with 6 Na.", "No moments survive from a start with parallel spins.", "The band gap is direct, at the zone-boundary point k = (0, 0.5, 0). The conduction bands are as low at the zone-boundary point k = (0.5, 0, −0.5), to within 0.01 eV. Here k is in the reciprocal axes of the conventional cell.", "Its Ce comes out tetravalent, with no moment, which is doubtful in a compound without N, O, F or Cl: in our tests Ce was trivalent in all 30 such compounds that had a gap and a measured structure, though most of their formulas ask for that. So the real crystal, if it exists, may have moments on Ce, and then a narrower gap or none, whatever the method's usual error."]}, "run_times": {"relaxation_and_ground_state": ["The learned potential PET-MAD, first guess at the structure, which DFT may not use (8 atoms): 10 s on 4 vCPUs (AMD EPYC).", "r²SCAN single point, 2 runs (8 atoms): 13 s (240 k-points) and 15 s (54 k-points, spin-polarised) on 4 vCPUs (Intel Xeon).", "r²SCAN relaxation (8 atoms, 54 k-points, 4 steps): 10 s on 4 vCPUs (Intel Xeon).", "r²SCAN single point with band energies, 3 runs (8 atoms, 54 k-points): from 7 s (bands at 8 k-points) to 16 s (bands at 135 k-points) on 4 vCPUs (Intel Xeon), summing to 35 s.", "Together these used 5.5 vCPU-minutes."]}}